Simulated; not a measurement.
{"formula": "Sr3Pd2O5", "space_group": "Immm", "property": "optical response and colour of a metal", "method": {"name": "r²SCAN", "program": "dft", "known_error": "In our tests on 21 metals, its reflectance near 633 nm missed the measured one by 4 percentage points in the median, but by 19 to 28 in copper, TiN and AuAl₂, and in an earlier test by 38 in VN."}, "notes": ["The spectrum is that of independent particles, without local fields or spin–orbit coupling. The free electrons' damping isn't calculated, but taken as 0.1 eV. The transitions between bands are smeared by 0.1 eV, and their lifetimes, which would smooth peaks and dips, are left out.", "A reflectance is a flat surface's at normal incidence, and the colour is that of its mirror reflection in daylight. They and ε are means over polarisations. The film is free-standing and has that mean ε, and the sunlight is AM1.5G. The sphere is far smaller than the wavelength, and a value for a range is a mean over photon energy. The dip is the lowest clear local minimum from 390 to 750 nm, and its place is only rough."], "caution": "Some of these results are doubtful; see the notes after them.", "values": {"unscreened_plasma_energy_of_free_electrons_eV": null, "polarisation_of_plasmon_and_onset": "none, as they are those of the mean ε", "lowest_plasmon_eV": null, "interband_onset_eV": 1.58, "reflectance_percent": {"450 nm": 20, "550 nm": 26, "633 nm": 25, "650 nm": 24}, "permittivity_at_633_nm": {"ε1": 8.5, "ε2": 2.2}, "dip_in_reflectance": {"wavelength_nm": 410, "reflectance_percent": 17}, "interband_ε2": {"0.5 eV": 0.14, "0.75 eV": 0.22, "1 eV": 0.14, "1.25 eV": 0.12, "1.5 eV": 0.46, "2 eV": 2.6, "3 eV": 2.5, "5 eV": 6.9}, "colour_CIELAB": {"L*": 58, "a*": -6, "b*": 7, "C*": 9}, "sunlight_absorbed_by_an_opaque_piece_percent": 78, "daylight_through_a_10_nm_film_percent": 62, "width_of_hyperbolic_range_eV": 0.19, "absorption_of_a_small_sphere_in_water_um2_per_um3": {"400 to 700 nm": 8.6, "700 to 1350 nm": 0.51}, "mean_interband_ε2_from_800_to_2500_nm": 0.19}, "structure": {"cell": {"a": 3.502, "b": 4.02, "c": 20.853}, "sites": [["Sr", "2a", 0, 0, 0], ["Sr", "4i", 0, 0, 0.1858], ["Pd", "4i", 0, 0, 0.4013], ["O", "2c", 0.5, 0.5, 0], ["O", "4i", 0, 0, 0.3043], ["O", "4j", 0.5, 0, 0.0951]], "relaxed_in": "r²SCAN", "starting_structure": "a calculated one, made by putting other elements into a structure from the Materials Project or the Crystallography Open Database and relaxing it with the learned potential PET-OMat"}, "ground_state": {"method": "r²SCAN", "program": "dft", "energy_above_hull_meV_per_atom": 29, "magnetic_order": "none"}, "notes_on_the_results": {"notes": ["In this method it is a semimetal, whose few free carriers depend on how the Fermi level is smeared. Their plasma energy comes out about 0.3 eV (0.1 along a, 0.4 along b and 0.1 along c), which is too rough to count as a value, and the plasmon gets none either.", "Up to 8 eV, the mean ε₂ of the transitions between bands has local peaks of 5.9 at 2.5 eV and 8.6 at 5.1 eV. It first reaches 1 at 1.58 eV.", "At 633 nm, by axis, ε is 5.6 + 0.24i along a, 9.3 + 4.9i along b and 11 + 1.6i along c. Depending on the polarisation, it reflects 16% along a, 29% along b and 28% along c, a contrast of 13 points.", "Between 0.5 and 5 eV, a small sphere of it in water absorbs with its most prominent peak at 2.66 eV, where its cross-section for each volume is 17 μm² per μm³ and ε is 1.6 + 5.4i for the polarisation that absorbs most. By 5 eV that cross-section has risen further, to 40. The sphere's plasmon needs ε₁ near −3.5 and a small ε₂.", "From 5.28 eV to 5.47 eV the crystal is hyperbolic: ε₁ is negative for one polarisation and positive for another, and in both larger in size than ε₂. The loss matters least at 5.29 eV, where ε is 4.1 + 3.5i along a, 0.63 + 3.7i along b and −10 + 8.4i along c. Its lower end is set by the negative ε₁, and just beyond it ε is −10 + 10i along c. Its upper end is set by the positive ε₁, and just beyond it ε is 4.1 + 4.1i along a.", "The remaining notes are on the crystal's structure and ground state.", "The ground state's bands, in r²SCAN, touch or overlap only slightly, and that functional can close a real gap."]}, "run_times": {"this_property": ["r²SCAN single point with independent-particle optics (10 atoms, 480 k-points, 240-point k-mesh for the optics, 120 bands, k·p interpolation between the k-points): 96 s on 4 vCPUs (AMD EPYC)."]}}